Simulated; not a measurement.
{"formula": "NpCr2Ge2", "space_group": "Immm", "property": "magnetic ground state among collinear orders", "method": {"name": "r²SCAN", "program": "dft", "known_error": "On compounds of Ce, Yb and the actinides in our tests, it told rightly whether a magnet has a net moment or is an antiferromagnet in 29 of 41, and gave moments to 30 of 43 that have no magnetic order."}, "notes": ["The moments are spins alone, and a site's is that within a sphere whose radius is about 0.4 of its atom's shortest bond.", "The values with spin–orbit coupling rest on a further run, with no atom moved and the spins started along c. All the others leave it out. A small change in an actinide's spin doesn't show that the coupling matters little.", "A partly filled 5f shell has several states in r²SCAN, and a calculation can end in one that is up to 0.1 eV per atom above the lowest, with another gap and another ranking of the magnetic orders. In our tests, r²SCAN's volumes for metals with moments on uranium, plutonium or americium ran from 6% too small to 15% too large. An order of the 5f electrons can distort a crystal far more here than it really does: in our tests it strained a cubic one by 3.5%.", "The moments on neptunium are the spins alone, without the orbital moment, which opposes the spin and is usually as large or larger. The real moments on neptunium, and their order, may be quite different, and in many such metals they vanish.", "Plain r²SCAN's moments in the antiferromagnetic metals that we tested were about right where the measured ones are large, but 1 to 2 μB too high where those are about 2 μB or less. Plain r²SCAN also gives moments, small or large, to many metals that have no magnetic order.", "DFT can miss strong correlation in the 5f bands of neptunium, so the real states at the Fermi level may be quite different.", "r²SCAN's large moments on Cr made several metals' volumes over 5% too large in our tests."], "caution": "Some of these results are doubtful; see the notes after them.", "structure": {"cell": {"a": 3.899, "b": 4.177, "c": 11.285}, "sites": [["Np", "2a", 0, 0, 0], ["Cr", "4j", 0.5, 0, 0.2436], ["Ge", "4i", 0, 0, 0.3876]], "relaxed_in": "r²SCAN", "starting_structure": "a calculated one from the Materials Project"}, "values": {"magnetic_order": "antiferromagnetic", "kind_of_order_is_decided_in_this_method": false, "net_moment_μB_per_formula_unit": 0.0, "site_moments_μB": {"Np": [3.72, -3.72], "Cr": [3.11, -3.11], "Ge": [0.04, -0.04]}, "with_spin_orbit": {"sizes_of_spin_moments_μB": {"Np": 3.52, "Cr": 3.11}}, "without_it_on_the_same_k_points": {"sizes_of_spin_moments_μB": {"Np": 3.72, "Cr": 3.12}}, "list_of_orders": [{"order": "the ground state's order (spins opposed in all of the Cr–Cr pairs at 2.91 Å, half of the Cr–Np pairs at 3.48 Å and none of the Cr–Cr pairs at 5.60 Å)", "energy_meV_per_magnetic_atom": -194}, {"order": "spins opposed in all of the Cr–Cr pairs at 2.91 Å, half of the Cr–Np pairs at 3.48 Å and all of the Cr–Cr pairs at 5.60 Å", "energy_meV_per_magnetic_atom": -178}, {"order": "spins opposed in half of the Cr–Cr pairs at 2.91 Å, 3/4 of the Cr–Np pairs at 3.48 Å and half of the Cr–Cr pairs at 5.60 Å", "energy_meV_per_magnetic_atom": -175}, {"order": "Cr opposed to Np (spins opposed in none of the Cr–Cr pairs at 2.91 Å, all of the Cr–Np pairs at 3.48 Å and none of the Cr–Cr pairs at 5.60 Å)", "energy_meV_per_magnetic_atom": -59}, {"order": "parallel spins", "energy_meV_per_magnetic_atom": 0}]}, "ground_state": {"method": "r²SCAN", "program": "dft", "energy_above_hull_meV_per_atom": 0}, "notes_on_the_results": {"notes": ["By their coarse meshes of k-points, the list's energies can be several meV off.", "The crystal's relaxation began in space group I4/mmm with 5 atoms in the primitive cell, and didn't keep that symmetry.", "The magnetic order is undecided, since the states that were compared may fill their orbitals differently. The values are for the one that ends lowest. Spins are opposed in all of the Cr–Cr pairs at 2.86 Å and in all of the Cr–Np pairs at 3.37 Å. The spins form alternating (100) layers, 1.9 Å apart.", "This is the lowest state, but for one that is told of below, found from nine collinear starts. The list's distances and energies, per Np or Cr atom, are from rougher runs with fewer k-points, on the structure relaxed from parallel spins. With the two compared states relaxed and with the full k-points, this state lies 162 meV per Np or Cr atom below parallel spins. The list leaves out further states, from −155 up.", "An earlier run with moments ended about 17 meV per atom below the ground state that is given, in a state of the electrons that the final runs didn't find again. So the crystal's energy is probably too high by about that, and the differences between its magnetic orders are in doubt."]}}